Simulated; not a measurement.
{"material": "amorphous SiO₂/largely crystalline HfO₂ with an oxide layer of 75% Nd and 25% Mo", "family": "dipole layers between amorphous silica and largely crystalline hafnia", "design": {"dopant": "Nd", "codopant": "Mo", "share": 25}, "added_cations_1e14_per_cm2": {"Mo": 1.81, "Nd": 5.44}, "method": "Learned potentials made this structure. NEP89 quenched the two films, and PET-MAD relaxed them, and then, with every mass set to 25 u, melted the middle of the stack at 5000 K, held it at 3200 K for 4.5 ps, cooled it to 1400 K in 9 ps and then to 100 K, and relaxed it. r²SCAN in our DFT code at 500 eV (PAW, Γ point, dipole correction) then relaxed it for up to 12 steps, towards 0.12 eV/Å. Atoms tagged 0 stayed where the potentials put them, and those tagged 2 moved as one body. The undoped stacks' and crystalline oxides' values were calculated beforehand in our DFT code, with the same PAW files. A threshold shift is the vacuum step of a blank, which is the same stack with a layer of HfO₂, less this stack's. The learned potential is poor for open 4f shells, so it melted La in place of Nd, and only the DFT relaxation tells the two apart. There Nd is trivalent, with its 4f electrons held in the core, so their levels are left out of the gap.", "check_against_measurements": "This method missed its check: for six elements, differences between mean shifts were 0.32 V off, where 0.25 was allowed and predicting no change gives 0.44. That supports a large change's direction, and not its size. The other quantities are unchecked. No measured shift was compared for Mo. No measured shift was compared for Nd.", "limits": "There is no silicon channel, gate metal or fixed charge, and the layer was put at the interface by hand. The potentials have no explicit long-range electrostatics. PET-MAD's energies favour large dipoles more than r²SCAN's do, so it probably exaggerates differences between layers. The slab's free faces can set its gap. The melt's height is fixed by an assumed volume for each oxide, which the added thickness mostly repeats.", "note": "This is one small glass. Its step scatters from glass to glass by 0.6 to 1.2 V, depending on the layer, so only the mean of many is a prediction. A state's shares are as our DFT code divides it among the atoms, and another division would give other shares.", "caution": "Some of these results are doubtful; see the notes after them.", "zero_of_the_shifts": "The blank only adds HfO₂ to HfO₂, which should shift nothing, yet its vacuum step lies 0.26 ± 0.05 V from that of the stack with no layer, for an unknown cause. So the zero of these shifts is unsure by about that much, and those from the blank were mostly more negative than the measured ones.", "threshold_shift_of_all_cells_V": {"mean": -0.444, "standard_error": 0.076, "cells": 126, "mean_from_the_stack_with_no_layer": -0.181}, "r2SCAN": {"vacuum_step_hafnia_less_silica_eV": -1.419, "slab_gap_eV": 2.949, "highest_filled_state_shares": {"O": 0.94, "Si": 0.0, "Hf": 0.01, "Nd": 0.04, "Mo": 0.01}, "lowest_empty_state_shares": {"O": 0.39, "Si": 0.01, "Hf": 0.0, "Nd": 0.02, "Mo": 0.58}, "threshold_shift_V": -0.403, "largest_force_left_eV_per_angstrom": 0.111, "dopants": {"Mo": {"effective_coordination_number": 4.05, "oxygen_bond_angstrom": 1.793, "share_of_its_oxygens_on_Si": 0.33, "share_of_its_oxygens_on_Hf": 0.22}, "Nd": {"effective_coordination_number": 5.27, "oxygen_bond_angstrom": 2.382, "share_of_its_oxygens_on_Si": 0.35, "share_of_its_oxygens_on_Hf": 0.5}}, "Si_O_Si_bridges": 44, "oxygens_on_one_Si": 8, "O_O_bonds": 0}, "structure_from_the_learned_potentials": {"cell_angstrom": [10.5, 10.5, 30.0], "elements": "O O Si O O O O O O Si Si Si Si O O Si O Si O O O Si Si O O Si O O Si O O O O Si O Si Si O O Si O O O O O O O O Si O O O Si O O O O Si Si Si Si O Si Si O O O O O Si O O Hf O O Hf O Hf Hf O O O Hf Hf O O Hf O Hf O Hf O O O Hf O Hf O O O O O Hf O O O O O O O O O O O O O O O O Hf O O Hf Hf O O O Hf O O Hf Hf O O O Hf O O Hf Hf O Hf Hf Hf Nd O Mo O O O O Nd O O O Mo Nd Nd O Nd O O Nd O O O O", "tags": "11001001010010001110111011101010100111100110100101100101011000010011101021212121212121112222221211111221222211121111211111121122221122221221212211111111111111111111111", "positions_angstrom": [[10.003, 6.78, 16.886], [4.471, 8.556, 9.965], [0.344, 5.976, 6.273], [9.718, 9.804, 5.462], [4.322, 4.62, 12.41], [4.152, 6.838, 7.96], [7.251, 0.693, 5.346], [10.088, 4.782, 10.404], [0.529, 8.757, 7.58], [7.374, 0.199, 11.289], [0.458, 9.596, 8.952], [3.5, 6.407, 6.533], [3.186, 4.975, 11.37], [6.832, 5.11, 6.823], [0.654, 3.058, 8.005], [5.507, 4.121, 6.691], [6.983, 10.341, 9.793], [9.365, 8.518, 11.273], [7.889, 5.583, 9.22], [6.113, 8.684, 7.965], [2.991, 1.987, 8.762], [4.164, 3.007, 9.318], [8.632, 5.475, 10.664], [4.323, 5.068, 6.076], [0.275, 8.643, 12.105], [1.639, 9.403, 11.646], [3.355, 4.255, 9.926], [5.189, 3.599, 8.199], [1.367, 2.013, 8.966], [5.562, 2.706, 5.819], [7.821, 4.626, 11.758], [8.28, 10.356, 7.549], [6.235, 2.742, 13.014], [6.818, 10.139, 8.232], [4.544, 0.043, 5.429], [2.528, 0.907, 13.504], [1.868, 0.367, 15.773], [5.358, 7.564, 12.276], [9.642, 9.126, 9.786], [5.759, 1.071, 5.983], [3.595, 9.379, 7.58], [3.144, 6.552, 11.015], [4.937, 2.262, 10.565], [9.48, 6.137, 7.203], [1.914, 1.775, 14.774], [8.721, 3.647, 7.553], [3.735, 7.748, 5.571], [1.677, 9.37, 10.028], [0.486, 8.895, 5.946], [1.012, 2.488, 10.47], [8.849, 7.002, 11.218], [1.92, 6.02, 6.751], [4.563, 8.34, 8.384], [10.088, 3.24, 12.533], [1.916, 9.595, 5.501], [1.726, 4.552, 11.949], [0.292, 7.362, 5.377], [4.089, 7.807, 11.338], [5.258, 1.85, 12.09], [8.717, 0.44, 6.078], [3.476, 9.358, 5.952], [0.119, 4.393, 5.794], [10.071, 3.192, 6.788], [0.486, 3.775, 11.291], [9.642, 1.796, 6.076], [0.574, 0.648, 8.576], [3.076, 8.832, 12.164], [2.968, 0.237, 16.966], [5.92, 0.319, 12.079], [8.234, 5.179, 7.69], [8.212, 9.462, 11.95], [5.866, 0.78, 7.579], [6.622, 5.966, 23.128], [1.71, 2.958, 19.333], [4.873, 7.079, 22.837], [5.002, 5.976, 16.674], [6.62, 4.592, 24.6], [6.422, 1.644, 19.235], [1.374, 3.302, 24.228], [6.628, 0.462, 20.978], [3.124, 4.593, 24.598], [6.259, 0.381, 15.194], [8.373, 8.552, 24.223], [4.762, 9.613, 20.564], [1.375, 9.807, 22.641], [0.967, 8.391, 18.778], [8.392, 4.526, 20.596], [8.42, 0.69, 19.006], [3.122, 5.966, 23.125], [3.122, 9.842, 24.6], [10.123, 0.719, 23.124], [10.123, 4.595, 24.6], [3.123, 2.152, 24.654], [6.623, 7.402, 24.652], [1.288, 4.526, 20.518], [1.374, 4.556, 22.644], [10.305, 1.734, 19.244], [9.957, 3.275, 20.479], [5.108, 7.759, 18.084], [4.569, 2.651, 19.706], [6.911, 3.257, 20.323], [8.371, 4.557, 22.645], [8.373, 3.302, 24.227], [3.017, 6.036, 16.807], [10.123, 2.154, 24.652], [3.122, 7.401, 24.65], [4.873, 1.83, 22.837], [10.123, 7.405, 24.651], [5.421, 5.284, 18.685], [7.128, 6.499, 16.978], [8.363, 6.625, 14.431], [8.371, 9.806, 22.64], [8.418, 5.715, 19.05], [10.033, 8.434, 20.795], [3.148, 8.527, 20.15], [3.162, 5.267, 20.884], [8.372, 7.081, 22.836], [8.367, 8.285, 18.841], [6.6, 5.784, 20.977], [6.697, 7.0, 19.114], [6.721, 2.091, 17.354], [4.877, 0.25, 18.891], [10.046, 7.064, 19.214], [6.622, 0.716, 23.127], [6.486, 8.479, 20.518], [3.12, 0.476, 20.982], [10.122, 9.845, 24.593], [1.374, 8.552, 24.224], [4.872, 9.804, 22.643], [1.374, 1.833, 22.837], [8.355, 9.64, 20.464], [1.324, 9.543, 20.507], [4.874, 4.554, 22.642], [6.624, 2.152, 24.653], [6.623, 9.843, 24.599], [4.873, 8.55, 24.226], [1.354, 0.445, 19.036], [8.372, 1.833, 22.836], [3.122, 0.716, 23.128], [3.133, 1.494, 18.757], [1.372, 7.082, 22.835], [5.0, 4.453, 20.427], [10.122, 5.967, 23.128], [4.874, 3.301, 24.226], [5.086, 2.256, 15.69], [10.116, 0.447, 20.982], [8.358, 2.79, 13.029], [5.382, 4.484, 15.461], [2.808, 10.108, 14.519], [0.989, 5.555, 18.853], [8.046, 1.647, 11.409], [2.89, 8.238, 17.694], [5.228, 7.23, 15.128], [8.751, 1.372, 13.954], [1.609, 0.422, 12.282], [8.488, 7.233, 16.042], [8.572, 0.801, 16.288], [1.492, 4.19, 17.052], [10.156, 5.796, 21.02], [5.28, 9.224, 14.114], [3.918, 1.586, 13.035], [8.01, 3.85, 14.357], [6.166, 5.466, 13.403], [3.282, 2.818, 17.238], [0.409, 10.376, 16.048], [8.249, 8.961, 15.904], [10.15, 2.459, 17.424]]}, "structure_after_r2SCAN": {"cell_angstrom": [10.5, 10.5, 30.0], "elements": "O O Si O O O O O O Si Si Si Si O O Si O Si O O O Si Si O O Si O O Si O O O O Si O Si Si O O Si O O O O O O O O Si O O O Si O O O O Si Si Si Si O Si Si O O O O O Si O O Hf O O Hf O Hf Hf O O O Hf Hf O O Hf O Hf O Hf O O O Hf O Hf O O O O O Hf O O O O O O O O O O O O O O O O Hf O O Hf Hf O O O Hf O O Hf Hf O O O Hf O O Hf Hf O Hf Hf Hf Nd O Mo O O O O Nd O O O Mo Nd Nd O Nd O O Nd O O O O", "tags": "11001001010010001110111011101010100111100110100101100101011000010011101021212121212121112222221211111221222211121111211111121122221122221221212211111111111111111111111", "positions_angstrom": [[9.83, 6.865, 16.856], [4.464, 8.559, 9.962], [0.344, 5.976, 6.273], [9.718, 9.804, 5.462], [4.274, 4.65, 12.444], [4.152, 6.838, 7.96], [7.251, 0.693, 5.346], [10.02, 4.814, 10.434], [0.529, 8.757, 7.58], [7.352, 0.242, 11.294], [0.458, 9.596, 8.952], [3.5, 6.407, 6.533], [3.154, 4.994, 11.39], [6.832, 5.11, 6.823], [0.654, 3.058, 8.005], [5.507, 4.121, 6.691], [6.979, 10.365, 9.792], [9.347, 8.546, 11.265], [7.865, 5.6, 9.206], [6.113, 8.684, 7.965], [2.973, 2.006, 8.806], [4.156, 3.029, 9.336], [8.564, 5.516, 10.676], [4.323, 5.068, 6.076], [0.272, 8.622, 12.085], [1.621, 9.407, 11.63], [3.36, 4.285, 9.942], [5.189, 3.599, 8.199], [1.345, 2.023, 8.991], [5.562, 2.706, 5.819], [7.709, 4.69, 11.757], [8.28, 10.356, 7.549], [6.147, 2.759, 13.08], [6.818, 10.139, 8.232], [4.544, 0.043, 5.429], [2.442, 0.915, 13.483], [1.684, 0.368, 15.725], [5.34, 7.599, 12.289], [9.638, 9.14, 9.775], [5.759, 1.071, 5.983], [3.595, 9.379, 7.58], [3.125, 6.576, 11.036], [4.923, 2.289, 10.593], [9.48, 6.137, 7.203], [1.816, 1.777, 14.733], [8.721, 3.647, 7.553], [3.735, 7.748, 5.571], [1.682, 9.355, 10.015], [0.486, 8.895, 5.946], [0.945, 2.513, 10.479], [8.786, 7.047, 11.212], [1.92, 6.02, 6.751], [4.563, 8.34, 8.384], [10.013, 3.289, 12.555], [1.916, 9.595, 5.501], [1.683, 4.568, 11.946], [0.292, 7.362, 5.377], [4.076, 7.825, 11.339], [5.22, 1.85, 12.117], [8.717, 0.44, 6.078], [3.476, 9.358, 5.952], [0.119, 4.393, 5.794], [10.071, 3.192, 6.788], [0.422, 3.799, 11.309], [9.642, 1.796, 6.076], [0.574, 0.648, 8.576], [3.072, 8.87, 12.162], [2.739, 0.151, 16.946], [5.886, 0.32, 12.084], [8.234, 5.179, 7.69], [8.236, 9.536, 11.942], [5.866, 0.78, 7.579], [6.447, 6.015, 23.066], [1.569, 3.035, 19.233], [4.698, 7.129, 22.775], [4.842, 6.058, 16.6], [6.446, 4.642, 24.538], [6.253, 1.715, 19.156], [1.2, 3.352, 24.166], [6.461, 0.542, 20.908], [2.949, 4.643, 24.537], [6.091, 0.411, 15.151], [8.199, 8.602, 24.162], [4.598, 9.682, 20.498], [1.201, 9.857, 22.58], [0.809, 8.442, 18.752], [8.223, 4.588, 20.534], [8.258, 0.751, 18.91], [2.947, 6.015, 23.064], [2.948, 9.892, 24.538], [9.948, 0.769, 23.062], [9.948, 4.645, 24.539], [2.948, 2.202, 24.593], [6.448, 7.452, 24.591], [1.115, 4.583, 20.438], [1.2, 4.606, 22.582], [10.125, 1.802, 19.152], [9.792, 3.346, 20.381], [4.937, 7.836, 18.061], [4.398, 2.722, 19.61], [6.741, 3.328, 20.234], [8.196, 4.607, 22.584], [8.199, 3.351, 24.166], [2.851, 6.105, 16.763], [9.948, 2.204, 24.59], [2.947, 7.451, 24.589], [4.698, 1.88, 22.776], [9.948, 7.455, 24.59], [5.231, 5.364, 18.631], [6.955, 6.598, 16.945], [8.198, 6.732, 14.396], [8.197, 9.856, 22.578], [8.238, 5.778, 18.999], [9.856, 8.503, 20.752], [2.984, 8.603, 20.078], [2.986, 5.314, 20.821], [8.198, 7.131, 22.775], [8.192, 8.356, 18.81], [6.427, 5.844, 20.922], [6.518, 7.076, 19.076], [6.557, 2.164, 17.273], [4.717, 0.319, 18.82], [9.871, 7.133, 19.158], [6.448, 0.766, 23.066], [6.31, 8.549, 20.483], [2.959, 0.539, 20.926], [9.948, 9.895, 24.532], [1.199, 8.602, 24.162], [4.698, 9.853, 22.581], [1.2, 1.883, 22.775], [8.186, 9.711, 20.402], [1.144, 9.609, 20.44], [4.699, 4.604, 22.58], [6.449, 2.202, 24.592], [6.449, 9.893, 24.537], [4.699, 8.599, 24.165], [1.176, 0.524, 18.99], [8.198, 1.883, 22.775], [2.948, 0.766, 23.066], [2.972, 1.534, 18.677], [1.198, 7.132, 22.774], [4.83, 4.512, 20.354], [9.947, 6.017, 23.066], [4.699, 3.351, 24.164], [4.995, 2.35, 15.617], [9.932, 0.52, 20.917], [8.256, 2.881, 13.045], [5.299, 4.572, 15.414], [2.664, 10.092, 14.488], [0.797, 5.596, 18.778], [7.964, 1.717, 11.428], [2.739, 8.264, 17.679], [5.086, 7.326, 15.085], [8.625, 1.488, 14.016], [1.558, 0.435, 12.235], [8.321, 7.326, 16.018], [8.362, 0.828, 16.243], [1.341, 4.198, 17.037], [9.989, 5.861, 20.959], [5.061, 9.295, 14.045], [3.868, 1.548, 13.047], [7.922, 4.003, 14.324], [6.096, 5.54, 13.418], [3.139, 2.775, 17.098], [0.193, 10.462, 15.949], [8.108, 9.057, 15.927], [10.004, 2.545, 17.342]]}, "notes_on_the_results": {"known_limit": "Where our DFT code holds a lanthanide's 4f shell in the core, it uses pslibrary's PAW files with an added f projector. That projector was set by agreement with VASP, so a repeat in VASP isn't wholly independent. "}, "run_times": ["melt and quench of 2 cells with the learned potential PET-MAD, 64 runs (167 atoms): 3,159 to 6,174 s each on 4 vCPUs (AMD EPYC).", "r²SCAN relaxation in our DFT code, 128 runs (167 atoms): 173 to 892 s each on 16 vCPUs (AMD EPYC, Intel Xeon).", "HSE06 single point in our DFT code, 4 runs (167 atoms): 528 to 905 s each on 16 vCPUs (AMD EPYC)."]}